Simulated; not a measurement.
{"formula": "AgInW2O8", "space_group": "P2/c", "property": "point defect", "of": {"defect": "Ni on In's site"}, "method": {"name": "r²SCAN supercell at one k-point, searched from several starting structures in PBEsol, corrected for its size, and set against HSE06's band edges", "program": "VASP 6.6.1, with our DFT code for the band edges and the permittivity, and pydefect 0.10.1 for the correction", "known_error": "Twenty-nine levels of Ti to Cu, nearly all in tetrahedral semiconductors, were 0.2 eV from measured ones on average, but both in gaps of over 3.5 eV were 0.8 too high; formation energies were 0.5 eV off for Schottky and Frenkel pairs, nearly all in halides, and a like calculation of neutral oxygen vacancies was 0.8 eV off."}, "notes": ["Charges from +1 to −3 were calculated, in a supercell of 96 atoms whose images lie 11.6 Å apart. There, at one mean-value k-point, away from Γ, VASP relaxed 25 defect structures with PBEsol, and then, with r²SCAN, the best at each charge that the defect held. A relaxation stops, often at its first step in the second functional, once it is predicted to gain under 4 meV more in the first or 8 meV in the second, and that gain is counted. One that runs out of steps may have up to 50 meV left. The size correction (after Kumagai and Oba) uses a static permittivity of 11.0 to 17.4 by axis.", "Only the nearest neighbours are listed, so longer bonds may be left out. In such a compound of W, HSE06's gap may be too wide as well as too narrow, and the levels' depths err with it. The edges' error also passes into the formation energies of charged states, and of those with a shallow or localised carrier.", "The remaining notes are on the crystal's structure and ground state.", "r²SCAN puts Cu's and Ag's filled d levels too high, so such a compound's gap is typically 0.8 to 1.5 eV too narrow, and can close."], "caution": "Some of these results are doubtful; see the notes after them.", "structure": {"cell": {"a": 10.271, "b": 5.84, "c": 5.039, "beta": 90.84}, "sites": [["Ag", "2e", 0, 0.186, 0.25], ["In", "2f", 0.5, 0.1858, 0.25], ["W", "4g", 0.2597, 0.3223, 0.7549], ["O", "4g", 0.1476, 0.1319, 0.6197], ["O", "4g", 0.1714, 0.4051, 0.0622], ["O", "4g", 0.369, 0.3961, 0.4514], ["O", "4g", 0.3847, 0.1234, 0.8963]], "relaxed_in": "r²SCAN", "starting_structure": "a calculated one from the Materials Project"}, "values": {"host_band_gap_eV": 3.52, "stable_charges": null, "transition_levels": [{"charges": "0/-1", "above_valence_band_eV": null, "below_conduction_band_eV": null}], "formation_energy_with_fermi_level_at_valence_band_top_eV": {"0": null, "-1": 2.19, "-3": 9.76}, "formation_energy_with_fermi_level_in_mid_gap_eV": 0.43, "growth_for_these_energies": {"favours_the_defect": "most", "chemical_potentials_from_elements_at_0_K_eV": {"Ni": -1.6, "In": -3.06}, "in_equilibrium_with": ["elemental Ag", "O₂ gas at 1000 K and 1 bar", "solid WO₃ from the Materials Project", "solid NiWO₄ from the Materials Project"]}, "unpaired_electrons": {"-1": 2}}, "ground_state": {"method": "r²SCAN", "program": "our DFT code", "energy_above_hull_meV_per_atom": 0, "magnetic_order": "none"}, "notes_on_the_results": {"notes": ["Aligned by the mean electrostatic potential, HSE06's valence-band top lies 0.81 eV below r²SCAN's, and its conduction-band bottom 0.39 eV above r²SCAN's, whose gap is 2.32 eV with the supercell's settings. These values leave out spin–orbit coupling, which narrows the ground state's gap by 0.08 eV. Unless it is said below, a deep level stays put while those edges move, so its depth changes by that edge's shift.", "The level (0/−1) isn't given: a further hole may well be held like the one before it, but this method can't show how deeply.", "At a charge of −1, with two unpaired electrons and 85% of the atoms' spin on one Ni, it has 6 O at 2.05 to 2.17 Å, where In had 6 O at 2.09 to 2.29 Å. At a charge of +1, it has 6 O at 1.92 to 2.12 Å, where In had 6 O at 2.09 to 2.29 Å.", "Where Ni has a partly filled d or f shell, its levels are less sure, since r²SCAN misplaces such a shell. At a charge of +1 a state with two unpaired electrons lay lowest in PBEsol, but had some of its charge in a band. So the one that was kept, with no unpaired electrons, may be an excited state, and that charge more stable than it seems. At a charge of −3 a state with two unpaired electrons lay lowest in PBEsol, but had some of its charge in a band. So the one that was kept, with no unpaired electrons, may be an excited state, and that charge more stable than it seems.", "These further numbers aren't settled. By r²SCAN's own states, at +1, −1, −2 and −3, (+1/−1) lies 0.37 eV above the valence-band top.", "The energy at a charge of +1 turns on whether one of its orbitals shifts with a band edge from r²SCAN to HSE06, so neither that nor its levels are settled. Whether a charge more positive than 0 is stable isn't known, since that turns on an energy that this method can't give.", "These numbers aren't settled, and are only for information. The charges that came out stable are +1 and −1. With the Fermi level at the valence-band top, the formation energy came out at 1.45 eV at a charge of +1, 2.01 eV or less at 0 and 5.88 eV at −2. A bound isn't a run's energy, but that of the next charge with a weakly bound carrier added. Counted from the valence-band top, the runs put the level (+1/−1) at 0.37 eV.", "O₂ is taken as no richer than at 1000 K and 1 bar, and all else is at 0 K. With the Fermi level less than 1.33 eV below the conduction-band bottom its energy is below zero, so it would form until it had pushed the Fermi level back.", "Another form of this crystal is 3 meV per atom lower, so this one may be unstable to a distortion that this supercell can't hold."]}, "run_times": {"this_property": ["Our DFT code, r²SCAN single point (24 atoms, 36 k-points): 15 s on 4 vCPUs (AMD EPYC).", "Our DFT code, HSE06 single point with band energies (24 atoms, 36 k-points, bands at 6 k-points): 3.8 min on 16 vCPUs (AMD EPYC).", "Our DFT code, r²SCAN single point with band energies (24 atoms, 64 k-points, bands at 4 k-points): 21 s on 4 vCPUs (AMD EPYC).", "Our DFT code, r²SCAN DFPT Γ-point phonons, permittivity and Born charges with their ground state (24 atoms, 48 k-points, further k-points of its own for the field's response): 87 s on 16 vCPUs (AMD EPYC).", "pydefect, finite-size charge corrections, 27 runs: 2 to 3 s each on 4 vCPUs, summing to 65 s.", "Its runs, timed or not, include those on the perfect crystal, and any on an element, but not those behind its hull of competing phases."]}}